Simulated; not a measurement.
{"property": "formation energy and charge levels of a defect in a 2D semiconductor or insulator", "host": "monolayer GeS (puckered)", "formula": "GeS", "defect": "a vacancy on a site of Ge", "symbol": "v_Ge", "series": ["Atoms on a site of Ge, in monolayer GeS, with what is put in changing", "Monolayers with a vacancy on the site of a cation, with the host changing"], "method": "Plane-wave PAW DFT in our DFT code, on a free-standing monolayer that repeats only in its plane, with no symmetry and no vibrations. r²SCAN+rVV10 made 76 rough relaxations in a cell of 48 sites at one k-point, from different sites, remade bonds, random moves and net spins, and from the lowest neutral shapes among 120 relaxations in the learned potential PET-MAD and in another. r²SCAN+rVV10 relaxed the lowest few at each charge in the main cell of 100 sites at Γ, and HSE06, which has no dispersion here, relaxed the lowest few of those, and each charge's shape at the next. r²SCAN+rVV10 also tried HSE06's lowest. rev-vdW-DF2 relaxed only r²SCAN+rVV10's lowest, or failing that HSE06's. Each of these three functionals has its own lattice, which is held. Forces were brought under 0.025 eV/Å. The charges from −2 to +2 were tried. The screened hybrid is a single point on HSE06's structure. It is r²SCAN with a share of exact exchange that follows the sheet's calculated screening, from 12% at short range to 100% at long range. Spin–orbit coupling is only in the values that name it, which are single points with any moment along the normal. Each listed charge's lowest state in the main cell was tested by our DFT code's search for lower electronic states. A charged cell is corrected to a lone defect by our own form of the dielectric-slab correction (after Komsa and others, Phys. Rev. X 4, 031044), with r²SCAN+rVV10's static polarisabilities and the far atoms' potentials.", "lab_check_and_known_error": "This kind missed its lab check for levels, sites and ionisation energies, and passed it for the type of doping. The levels were measured by tunnelling in Mo and W dichalcogenides on substrates, while these sheets are free, and are themselves uncertain by 0.1 to 0.35 eV. With spin–orbit shifts added, HSE06's one-electron levels missed 21 measured depths by 0.30 eV on average (14% of the gap, against a mark of 10%), mostly by being shallower, and ordered 87% of clearly different pairs rightly. Its charge transition levels missed 12 by 0.29 eV (15%), the screened hybrid's by 0.27 (14%), and both ordered only 55% rightly. HSE06 had the measured type of doping in 24 of 26 cases, and the site, shape or spin in 10 of 14, some of them measured on thicker crystals, and two hosts' ionisation energies missed by 3% on average. Before doubtful measurements were set aside those were 25 of 29, 10 of 15 and, for three hosts, 6%. No formation energy was checked against a measurement. In r²SCAN+rVV10, and mostly in Mo and W dichalcogenides, a cell about twice as large moved formation energies and levels by 0.02 eV on average (under 1% of the mean energy or gap), though a shallow carrier's can move by 0.2. In that functional VASP repeated 49 formation energies to 0.02 eV on average (0.7% of their mean size), and 99 levels to under 0.01 eV (0.3% of the gap). In 59 cases from across this kind, a search with three times the starts found an HSE06 state that was over 0.1 eV lower (4% of a typical gap) at 10 of 195 charges, by up to 0.85 eV, though at none in a Mo or W dichalcogenide.", "definitions": "A defect counts as named while its guests stay near their sites and no other atom leaves its own by most of a bond. Other defects of the same atoms, such as swaps, weren't searched in full. Charge transition levels are thermodynamic, between the lowest shapes and spins found at each charge, and include the weakly screened energy of charging a sheet in vacuum. Of the band gaps, only the screened hybrid's and G₀W₀'s have that energy too, so a level just beyond another method's edge (a negative depth) can be inside a free sheet's gap. The screened hybrid's depths can be a few tenths of an eV too large, as its gap is mostly wider than G₀W₀'s and lacks spin–orbit coupling. A substrate or a dielectric would narrow the gap, and make donors and acceptors shallower. A carrier spreads over the cell if its mean weight on the outer half of the atoms is over 60% of that on all. A charge that is only such a carrier isn't counted, and a method that doesn't hold a charge has no value for its levels. A defect that is positive at mid-gap acts as a donor, and one that is negative as an acceptor, while a neutral one may still be a deep trap. There two charges are given where a level lies within 0.1 eV, and a neutral defect's spread carrier counts as given up. The screening length is 2π times the in-plane polarisability. One-electron levels are Kohn–Sham eigenvalues above that method's valence band, aligned by the far atoms with no charge correction. They're among the ten bands on either side of the last filled one, less those that spread over the cell. Without spin or spin–orbit coupling each holds two electrons. HSE06's solid reservoirs have r²SCAN+rVV10's cells, which are scaled to its own minimum unless they hold layers, chains or molecules. In a limit that is rich in one of the host's elements, the monolayer sets the other's, and no further compound is considered. A method in which the monolayer is unstable against its elements has no such limits. Heights count from the bent sheet, and nearest atoms are in Å from the defect's middle, with z along the normal. Moments are Hirshfeld's. A small v is a vacancy.", "notes": ["v_Ge(+2) bends or strains the whole cell, so its energy depends on the cell's size.", "v_Ge(+2) fits the model of its charge poorly, so its correction is less sure."], "host_values": {"lattice_constants_Å": {"HSE06": [3.543, 4.653], "r²SCAN+rVV10": [3.533, 4.606], "rev-vdW-DF2": [3.67, 4.376]}, "bonds_in_HSE06_Å": {"Ge–S": [2.4, 2.41]}, "band_gap_eV": {"HSE06": 2.46, "screened hybrid": 3.46, "r²SCAN+rVV10": 1.98, "rev-vdW-DF2": 1.65, "r²SCAN+rVV10 with spin–orbit coupling": 1.96, "G₀W₀ from r²SCAN, on HSE06's structure": 3.44}, "valence_band_from_the_vacuum_eV": {"HSE06": -5.59, "screened hybrid": -6.14, "r²SCAN+rVV10": -5.34, "rev-vdW-DF2": -5.16, "r²SCAN+rVV10 with spin–orbit coupling": -5.34}, "static_screening_length_in_r²SCAN+rVV10_Å": 34.8, "carriers_trapped_by_the_perfect_sheet": {"about": "In the same cells and methods, the sheet with no defect was searched for a pair of holes or of electrons that traps itself, from joined atoms and broken bonds, and in HSE06 for a single carrier, from a few distortions. A positive depth means that they are lower trapped than in the band, and a negative one that the state is metastable. No barrier to trapping was calculated, and none of this was checked against a measurement.", "states": [{"carriers": "an electron", "structure_in_HSE06": "No bond is made or broken. The sheet bends by 0.1 Å across the cell. The largest moment is 0.28 μB, on Ge.", "transition": "(0/-1)", "below_the_conduction_band_eV": {"HSE06": -0.33, "screened hybrid": 0.19}}, {"carriers": "two electrons", "structure_in_HSE06": "One S lies 0.87 Å outwards and 0.64 Å sideways from a site of S, with 2 Ge at 2.31 Å. From it, that site's other neighbours are 1 Ge at 3.06 Å. Of the host's atoms, these have drawn apart: Ge–S from 2.41 to 3.12 Å and Ge–S from 2.41 to 3.13 Å. The sheet bends by 0.4 Å across the cell.", "transition": "(0/-2)", "below_the_conduction_band_eV": {"HSE06": -0.29, "screened hybrid": 0.2, "r²SCAN+rVV10": -0.5}}, {"carriers": "a hole", "structure_in_HSE06": "No bond is made or broken. The sheet bends by 0.2 Å across the cell. The largest moment is 0.40 μB, on Ge.", "transition": "(+1/0)", "above_the_valence_band_eV": {"HSE06": -0.45, "screened hybrid": 0.01}}, {"carriers": "two holes", "structure_in_HSE06": "One S lies 0.40 Å outwards and 1.13 Å sideways from a site of S, with 3 Ge at 2.27, 2.50 and 2.58 Å. From it, that site's other neighbours are 1 Ge at 4.03 Å. The sheet bends by 0.5 Å across the cell.", "transition": "(+2/0)", "above_the_valence_band_eV": {"HSE06": -0.61, "screened hybrid": -0.24, "r²SCAN+rVV10": -0.97}}]}, "formation_energy_eV_per_formula_unit": {"HSE06": -0.44, "r²SCAN+rVV10": -0.32, "rev-vdW-DF2": -0.46}}, "formation_energy_when_neutral_eV": {"from diamond-structure Ge": {"HSE06": 0.99, "r²SCAN+rVV10": 1.06, "rev-vdW-DF2": 1.17}, "Ge-rich": {"HSE06": 0.99, "r²SCAN+rVV10": 1.06, "rev-vdW-DF2": 1.17}, "S-rich": {"HSE06": 0.54, "r²SCAN+rVV10": 0.74, "rev-vdW-DF2": 0.71}}, "charge_with_the_Fermi_level_at_mid_gap": {"HSE06": "0", "screened hybrid": "0", "r²SCAN+rVV10": "0", "rev-vdW-DF2": "0"}, "charges_stable_within_the_gap": {"HSE06": [0, -2], "screened hybrid": [1, 0, -2]}, "charge_transition_levels": [{"transition": "(+2/+1)", "caution": "Some of these results are doubtful; see the notes after them.", "from_the_vacuum_eV": {"HSE06": -6.2, "screened hybrid": -6.53, "r²SCAN+rVV10": -6.42, "r²SCAN+rVV10 with spin–orbit coupling": -6.42}, "above_the_valence_band_eV": {"HSE06": -0.61, "screened hybrid": -0.38, "r²SCAN+rVV10": -1.08, "r²SCAN+rVV10 with spin–orbit coupling": -1.08}, "below_the_conduction_band_eV": {"HSE06": 3.07, "screened hybrid": 3.84, "r²SCAN+rVV10": 3.06, "r²SCAN+rVV10 with spin–orbit coupling": 3.04}, "notes_on_the_results": {"caution": ["In HSE06 and the screened hybrid the perfect sheet's own level for trapped holes is deeper than this one or within 0.2 eV of it, so in this step the defect holds them little better, if at all. At the charge +2 the carrier is lower when spread over the cell in r²SCAN+rVV10, where a higher state that holds it is counted."]}}, {"transition": "(+1/0)", "from_the_vacuum_eV": {"HSE06": -5.62, "screened hybrid": -5.67, "r²SCAN+rVV10": -5.62, "r²SCAN+rVV10 with spin–orbit coupling": -5.63}, "above_the_valence_band_eV": {"HSE06": -0.03, "screened hybrid": 0.47, "r²SCAN+rVV10": -0.29, "r²SCAN+rVV10 with spin–orbit coupling": -0.29}, "below_the_conduction_band_eV": {"HSE06": 2.49, "screened hybrid": 2.99, "r²SCAN+rVV10": 2.27, "r²SCAN+rVV10 with spin–orbit coupling": 2.25}}, {"transition": "(0/-1)", "from_the_vacuum_eV": {"HSE06": -3.85, "screened hybrid": -4.04, "r²SCAN+rVV10": -4.09, "rev-vdW-DF2": -4.17, "r²SCAN+rVV10 with spin–orbit coupling": -4.09}, "above_the_valence_band_eV": {"HSE06": 1.75, "screened hybrid": 2.1, "r²SCAN+rVV10": 1.25, "rev-vdW-DF2": 0.98, "r²SCAN+rVV10 with spin–orbit coupling": 1.24}, "below_the_conduction_band_eV": {"HSE06": 0.71, "screened hybrid": 1.36, "r²SCAN+rVV10": 0.73, "rev-vdW-DF2": 0.67, "r²SCAN+rVV10 with spin–orbit coupling": 0.71}, "notes_on_the_results": {"caution": ["In HSE06 the charge -1 is never the lowest (negative U)."]}}, {"transition": "(-1/-2)", "from_the_vacuum_eV": {"HSE06": -4.01, "screened hybrid": -4.05, "r²SCAN+rVV10": -3.91, "rev-vdW-DF2": -3.86, "r²SCAN+rVV10 with spin–orbit coupling": -3.91}, "above_the_valence_band_eV": {"HSE06": 1.58, "screened hybrid": 2.09, "r²SCAN+rVV10": 1.43, "rev-vdW-DF2": 1.29, "r²SCAN+rVV10 with spin–orbit coupling": 1.43}, "below_the_conduction_band_eV": {"HSE06": 0.88, "screened hybrid": 1.37, "r²SCAN+rVV10": 0.55, "rev-vdW-DF2": 0.36, "r²SCAN+rVV10 with spin–orbit coupling": 0.53}, "notes_on_the_results": {"caution": ["In HSE06 the charge -1 is never the lowest (negative U)."]}}, {"transition": "(0/-2)", "from_the_vacuum_eV": {"HSE06": -3.93, "screened hybrid": -4.05, "r²SCAN+rVV10": -4.0, "rev-vdW-DF2": -4.02, "r²SCAN+rVV10 with spin–orbit coupling": -4.0}, "above_the_valence_band_eV": {"HSE06": 1.66, "screened hybrid": 2.1, "r²SCAN+rVV10": 1.34, "rev-vdW-DF2": 1.14, "r²SCAN+rVV10 with spin–orbit coupling": 1.33}, "below_the_conduction_band_eV": {"HSE06": 0.79, "screened hybrid": 1.36, "r²SCAN+rVV10": 0.64, "rev-vdW-DF2": 0.52, "r²SCAN+rVV10 with spin–orbit coupling": 0.62}}], "agreement_of_the_methods": "HSE06, r²SCAN+rVV10 and rev-vdW-DF2 agree on the sign of the formation energy from the elements, and span 0.18 eV, or 15% of the largest. HSE06, screened hybrid, r²SCAN+rVV10 and rev-vdW-DF2 agree on its charge at mid-gap. From the vacuum, the 3 functionals' (+2/+1) levels span 0.33 eV, or 13% of HSE06's gap. From the vacuum, the 3 functionals' (+1/0) levels span 0.05 eV, or 2% of HSE06's gap. From the vacuum, the 4 functionals' (0/-1) levels span 0.32 eV, or 13% of HSE06's gap. From the vacuum, the 4 functionals' (-1/-2) levels span 0.19 eV, or 8% of HSE06's gap. From the vacuum, the 4 functionals' (0/-2) levels span 0.12 eV, or 5% of HSE06's gap.", "states": [{"charge": 2, "method": "HSE06", "net_spin_μB": 0, "structure": "One S lies 0.34 Å outwards and 1.15 Å sideways from a site of S, with 3 Ge at 2.27, 2.51 and 2.58 Å. One S lies 0.34 Å outwards and 1.16 Å sideways from a site of S, with 3 Ge at 2.27, 2.51 and 2.58 Å. A site of Ge is empty. The sheet bends by 0.7 Å across the cell.", "Bader_charges_e": ["S -0.82", "S -0.82"], "one_electron_levels_in_the_gap_eV": {"HSE06": ["1.87: empty, 52% on S, 48% on Ge", "2.12: empty, 51% on Ge, 49% on S", "2.35: empty, 59% on Ge, 41% on S", "2.45: empty, 68% on Ge, 32% on S"], "r²SCAN+rVV10 with spin–orbit coupling": ["1.24 (×2): empty", "1.46 (×2): empty", "1.87 (×2): empty"]}, "charge_correction_eV": 2.57, "nearest_atoms": ["S -2.38 -0.91 0.88", "S 2.38 -0.91 0.88", "S 0.00 1.93 -0.54", "Ge -3.62 1.34 1.11", "Ge 3.62 1.34 1.11", "Ge -3.40 -2.76 0.03", "Ge 3.40 -2.76 0.03", "Ge -1.76 -0.34 -1.48", "Ge 1.76 -0.34 -1.48", "Ge 0.00 -2.64 0.75", "S 5.48 0.01 0.49", "S -5.48 0.02 0.49", "S -1.77 4.51 1.03", "S 1.77 4.51 1.03", "S 3.62 -2.08 -2.06", "S -3.62 -2.08 -2.06", "S 3.50 2.21 -1.09", "S -3.50 2.21 -1.09", "S -1.80 -4.29 0.37", "S 1.80 -4.30 0.37", "Ge -1.54 3.63 -1.22", "Ge 1.54 3.63 -1.22", "S 0.00 -1.99 -1.54"], "next_states_found": [{"higher_by_eV": {"HSE06": 0.05}, "net_spin_μB": 0, "structure": "One S lies 0.68 Å inwards and 0.94 Å sideways from a site of S, with 1 S at 2.11 Å and 2 Ge at 2.51 and 2.60 Å. One S lies 0.41 Å outwards and 1.21 Å sideways from a site of S, with 3 Ge at 2.26, 2.50 and 2.56 Å. A site of Ge is empty. The sheet bends by 0.5 Å across the cell."}, {"higher_by_eV": {"HSE06": 0.1}, "net_spin_μB": 0, "structure": "One S lies 0.84 Å outwards and 0.72 Å sideways from a site of S, with 2 Ge at 2.16 and 2.36 Å. One Ge lies 1.02 Å inwards and 1.11 Å sideways from a site of Ge, with 4 S at 2.16, 2.25 (×2) and 2.30 Å. A site of Ge is empty, and around it S–S is 3.43 Å, against 3.54 Å in the perfect sheet. The sheet bends by 0.5 Å across the cell."}]}, {"charge": 1, "method": "HSE06", "net_spin_μB": 1, "structure": "One Ge lies 1.10 Å inwards and 1.19 Å sideways from a site of Ge, with 4 S at 2.15, 2.25, 2.27 and 2.30 Å. A site of Ge is empty, and around it S–S is 3.51, 3.74 and 4.30 Å, against 3.54 Å in the perfect sheet. Those two sites are 3.91 Å apart. The sheet bends by 0.4 Å across the cell.", "largest_moments_μB": ["Ge 0.47", "S 0.13", "S 0.11", "S 0.11"], "Bader_charges_e": ["Ge +1.45"], "one_electron_levels_in_the_gap_eV": {"HSE06": ["2.27: up, empty, 55% on Ge, 45% on S", "1.08: down, empty, 52% on Ge, 48% on S", "2.27: down, empty, 55% on Ge, 45% on S"], "r²SCAN+rVV10 with spin–orbit coupling": ["0.51: empty", "1.71 (×2): empty"]}, "charge_correction_eV": 0.62, "nearest_atoms": ["Ge 0.47 -0.01 -0.40", "S 0.56 -2.01 0.73", "S -0.97 0.04 -2.00", "S 0.59 1.65 1.12", "S 2.60 -0.38 -1.08", "S -2.89 -2.60 0.80", "Ge 2.75 -1.08 1.28", "S -2.88 1.72 0.73", "S 2.39 4.15 -1.03", "S -1.12 4.14 -1.03", "Ge 0.66 -3.36 -1.45", "Ge -2.87 1.46 -1.65", "Ge -4.63 -1.27 0.64", "Ge 4.23 1.42 -1.39"], "next_states_found": [{"higher_by_eV": {"HSE06": 0.49}, "net_spin_μB": 1, "structure": "One S lies 0.36 Å outwards and 1.17 Å sideways from a site of S, with 3 Ge at 2.27, 2.51 and 2.57 Å. A site of Ge is empty, and around it S–S is 3.65 Å, against 3.54 Å in the perfect sheet. Those two sites are 2.41 Å apart. The sheet bends by 0.5 Å across the cell."}]}, {"charge": 0, "method": "HSE06", "net_spin_μB": 0, "structure": "One Ge lies 1.07 Å inwards and 1.22 Å sideways from a site of Ge, with 4 S at 2.15, 2.26, 2.28 and 2.30 Å. A site of Ge is empty, and around it S–S is 3.59, 3.73 and 4.53 Å, against 3.54 Å in the perfect sheet. Those two sites are 3.91 Å apart. The sheet bends by 0.2 Å across the cell.", "Bader_charges_e": ["Ge +1.44"], "one_electron_levels_in_the_gap_eV": {"HSE06": ["2.29: empty, 55% on Ge, 45% on S"], "r²SCAN+rVV10 with spin–orbit coupling": ["1.75 (×2): empty"]}, "nearest_atoms": ["Ge 0.46 -0.03 -0.34", "S 0.56 -2.02 0.80", "S -1.00 0.01 -1.92", "S 0.60 1.66 1.15", "S 2.61 -0.39 -1.03", "S -2.93 -2.85 1.02", "Ge 2.75 -1.09 1.33", "S -2.87 1.78 0.85", "S 2.41 4.13 -1.02", "S -1.10 4.14 -1.03", "Ge -4.60 -1.29 1.25", "Ge 0.65 -3.37 -1.39", "Ge 4.28 1.38 -1.33", "Ge -3.01 1.30 -1.50"]}, {"charge": -1, "method": "HSE06", "net_spin_μB": 1, "structure": "A site of Ge is empty, and around it S–S is 3.68, 3.87 and 3.93 Å, against 3.54 Å in the perfect sheet. The sheet bends by 0.2 Å across the cell.", "largest_moments_μB": ["Ge 0.38", "S 0.22", "S 0.12", "S 0.09"], "one_electron_levels_in_the_gap_eV": {"HSE06": ["0.14: up, filled, 62% on S, 38% on Ge", "0.10: down, filled, 59% on S, 41% on Ge", "1.14: down, empty, 55% on S, 45% on Ge"], "r²SCAN+rVV10 with spin–orbit coupling": ["0.00: filled", "0.19: filled", "0.41: empty"]}, "charge_correction_eV": 0.67, "nearest_atoms": ["S 0.02 0.87 -1.09", "S 1.84 -1.82 1.02", "S -1.85 -1.84 1.06", "Ge 3.48 -0.24 1.31", "Ge -3.50 -0.31 1.39", "S 1.79 3.04 1.10", "S -1.76 3.07 1.21", "Ge -1.73 2.19 -0.93"], "next_states_found": [{"higher_by_eV": {"HSE06": 0.04}, "net_spin_μB": 1, "structure": "A site of Ge is empty, and around it S–S is 3.64 and 3.72 (×2) Å, against 3.54 Å in the perfect sheet. The sheet bends by 0.3 Å across the cell."}]}, {"charge": -2, "method": "HSE06", "net_spin_μB": 0, "structure": "A site of Ge is empty, and around it S–S is 3.75 and 3.84 (×2) Å, against 3.54 Å in the perfect sheet. The sheet bends by 0.2 Å across the cell.", "one_electron_levels_in_the_gap_eV": {"HSE06": ["0.02: filled, 60% on S, 40% on Ge", "0.07: filled, 58% on S, 42% on Ge", "0.34: filled, 66% on S, 34% on Ge"], "r²SCAN+rVV10 with spin–orbit coupling": ["0.06 (×2): filled", "0.11 (×2): filled", "0.38 (×2): filled"]}, "charge_correction_eV": 2.64, "nearest_atoms": ["S 0.00 0.70 -1.03", "S 1.87 -1.90 1.08", "S -1.88 -1.91 1.08", "S -1.77 2.99 0.99", "S 1.77 2.99 0.99", "Ge 3.48 -0.27 1.30", "Ge -3.48 -0.27 1.30"]}], "lowest_neutral_shapes_of_the_search": [{"method": "r²SCAN+rVV10, roughly, in the small cell", "above_the_lowest_eV": 0.0, "net_spin_μB": 0, "structure": "One Ge lies 1.09 Å inwards and 1.22 Å sideways from a site of Ge, with 4 S at 2.15, 2.27 (×2) and 2.32 Å. A site of Ge is empty, and around it S–S is 3.53, 3.72 and 4.40 Å, against 3.53 Å in the perfect sheet. Those two sites are 3.90 Å apart."}, {"method": "r²SCAN+rVV10, roughly, in the small cell", "above_the_lowest_eV": 0.54, "net_spin_μB": 0, "structure": "A site of Ge is empty, and around it S–S is 2.13, 3.49 and 3.85 Å, against 3.53 Å in the perfect sheet. Of the host's atoms, these have drawn together: S–S from 3.53 to 2.13 Å. The sheet bends by 0.2 Å across the cell."}, {"method": "r²SCAN+rVV10, roughly, in the small cell", "above_the_lowest_eV": 1.02, "net_spin_μB": 0, "structure": "A site of Ge is empty, and around it S–S is 3.44 (×2) and 3.53 Å, against 3.53 Å in the perfect sheet."}], "run_times": ["r²SCAN+rVV10 single point in our DFT code (48 atoms): 17 s on 4 vCPUs (AMD EPYC).", "r²SCAN+rVV10 rough relaxations of the search, up to eight in turn, in our DFT code, 18 runs (47 atoms): 61 to 1,724 s each on 4 vCPUs (AMD EPYC, Intel Xeon).", "relaxations with a learned potential, and not DFT (47 atoms): 5 s on one shared H100.", "relaxations with the learned potential PET-MAD, and not DFT (47 atoms): 57 s on 16 vCPUs (AMD EPYC).", "r²SCAN+rVV10 single point in our DFT code, 7 runs (99 to 100 atoms): 32 to 66 s each on 16 vCPUs (AMD EPYC, Intel Xeon).", "r²SCAN+rVV10 relaxation in our DFT code, 10 runs (99 atoms): 45 to 353 s each on 16 vCPUs (AMD EPYC, Intel Xeon).", "HSE06 single point in our DFT code (100 atoms): 12 s on one H200.", "HSE06 relaxation in our DFT code, 16 runs (99 atoms): 10 to 28 s each on one H200.", "HSE06 search for a lower electronic state in our DFT code, 5 runs (99 atoms): 23 to 28 s each on one H200.", "HSE06 search for a lower electronic state in our DFT code (99 atoms): 980 s on 16 vCPUs (AMD EPYC).", "r²SCAN+rVV10 search for a lower electronic state in our DFT code, 6 runs (99 atoms): 74 to 204 s each on 16 vCPUs (AMD EPYC, Intel Xeon).", "screened hybrid single point in our DFT code (100 atoms): 23 s on one H200.", "screened hybrid single point with a search for a lower electronic state in our DFT code, 5 runs (99 atoms): 28 to 75 s each on one H200.", "rev-vdW-DF2 single point in our DFT code (100 atoms): 49 s on 16 vCPUs (Intel Xeon).", "rev-vdW-DF2 relaxation with a search for a lower electronic state in our DFT code, 5 runs (99 atoms): 49 to 210 s each on 16 vCPUs (AMD EPYC, Intel Xeon).", "r²SCAN+rVV10 spin–orbit single point in our DFT code (100 atoms): 9 s on one H200.", "r²SCAN+rVV10 spin–orbit single point with a search for a lower electronic state in our DFT code, 5 runs (99 atoms): 9 to 22 s each on one H200."]}